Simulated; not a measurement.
{"material": "amorphous SiO₂/largely crystalline HfO₂ with an oxide layer of 75% Eu and 25% La", "family": "dipole layers between amorphous silica and largely crystalline hafnia", "design": {"dopant": "Eu", "codopant": "La", "share": 25}, "added_cations_1e14_per_cm2": {"Eu": 5.44, "La": 1.81}, "method": "Learned potentials made this structure. NEP89 quenched the two films, and PET-MAD relaxed them, and then, with every mass set to 25 u, melted the middle of the stack at 5000 K, held it at 3200 K for 4.5 ps, cooled it to 1400 K in 9 ps and then to 100 K, and relaxed it. r²SCAN in VASP at 420 eV (PAW, Γ point, dipole correction) then relaxed it for up to 12 steps, towards 0.12 eV/Å. Atoms tagged 0 stayed where the potentials put them, and those tagged 2 moved as one body. A threshold shift is the vacuum step of a blank, which is the same stack with a layer of HfO₂, less this stack's. The learned potential is poor for open 4f shells, so it melted Y in place of Eu, and only the DFT relaxation tells the two apart. There Eu is trivalent, with its 4f electrons held in the core, so their levels are left out of the gap. Our DFT code has no PAW file of Eu, Gd or Yb with 4f in the core, so VASP calculated these cells. The undoped ones are our DFT code's.", "check_against_measurements": "This method missed its check: for six elements, differences between mean shifts were 0.32 V off, where 0.25 was allowed and predicting no change gives 0.44. That supports a large change's direction, and not its size. The other quantities are unchecked. No measured shift was compared for Eu.", "limits": "There is no silicon channel, gate metal or fixed charge, and the layer was put at the interface by hand. The potentials have no explicit long-range electrostatics. PET-MAD's energies favour large dipoles more than r²SCAN's do, so it probably exaggerates differences between layers. The slab's free faces can set its gap. The melt's height is fixed by an assumed volume for each oxide, which the added thickness mostly repeats.", "note": "This is one small glass. Its step scatters from glass to glass by 0.6 to 1.2 V, depending on the layer, so only the mean of many is a prediction. A state's shares are of its weight inside VASP's PAW spheres, and another division would give other shares.", "zero_of_the_shifts": "The blank only adds HfO₂ to HfO₂, which should shift nothing, yet its vacuum step lies 0.26 ± 0.05 V from that of the stack with no layer, for an unknown cause. So the zero of these shifts is unsure by about that much, and those from the blank were mostly more negative than the measured ones.", "threshold_shift_of_all_cells_V": {"mean": -0.453, "standard_error": 0.068, "cells": 128, "mean_from_the_stack_with_no_layer": -0.188}, "r2SCAN": {"vacuum_step_hafnia_less_silica_eV": -0.478, "slab_gap_eV": 4.419, "highest_filled_state_shares": {"Si": 0.0, "O": 0.94, "Hf": 0.06, "La": 0.0, "Eu": 0.0}, "lowest_empty_state_shares": {"Si": 0.0, "O": 0.13, "Hf": 0.86, "La": 0.0, "Eu": 0.0}, "threshold_shift_V": -0.77, "largest_force_left_eV_per_angstrom": 0.231, "dopants": {"Eu": {"effective_coordination_number": 5.21, "oxygen_bond_angstrom": 2.338, "share_of_its_oxygens_on_Si": 0.66, "share_of_its_oxygens_on_Hf": 0.41}, "La": {"effective_coordination_number": 5.05, "oxygen_bond_angstrom": 2.437, "share_of_its_oxygens_on_Si": 0.67, "share_of_its_oxygens_on_Hf": 0.33}}, "Si_O_Si_bridges": 39, "oxygens_on_one_Si": 18, "O_O_bonds": 0}, "structure_from_the_learned_potentials": {"cell_angstrom": [10.5, 10.5, 29.0], "elements": "Si O O O O O O Si O Si O O Si O Si Si O O O O O O O Si O Si Si Si O Si O O Si O Si O O O Si Si O O O O O O Si Si O O O O O O Si Si O O O O O Si Si O O O O Si O Si O Si Hf O O Hf O O Hf Hf Hf O O Hf O O Hf O O O O O O Hf Hf O O Hf O O O O O O O O Hf O O Hf O O Hf Hf O O Hf O O O O O O Hf O Hf O O O Hf O O O Hf Hf Hf Hf O O O O O Hf Hf O O La Eu O Eu O O O O Eu O Eu Eu O O Eu O O La", "tags": "11101010101011101001100101010110001111101001011000011100110100110100000121111222111222112121221211121112111222122122121122212111121221212121222211111111111111111111", "positions_angstrom": [[10.104, 10.047, 14.83], [10.472, 10.444, 11.053], [2.396, 5.502, 18.285], [4.388, 4.452, 5.97], [1.744, 4.2, 10.57], [7.135, 4.186, 5.903], [4.874, 5.7, 12.922], [8.097, 5.47, 6.278], [7.6, 1.7, 11.995], [2.338, 1.19, 5.714], [6.33, 1.263, 9.719], [5.652, 2.505, 7.347], [5.825, 6.319, 8.954], [7.309, 6.58, 9.636], [0.294, 3.923, 9.92], [0.326, 8.301, 8.339], [6.948, 9.684, 11.383], [5.387, 7.601, 7.947], [7.51, 8.94, 6.881], [4.124, 4.0, 11.303], [5.815, 7.346, 16.18], [2.685, 3.723, 7.682], [7.8, 0.941, 7.471], [9.348, 4.635, 12.195], [9.202, 10.196, 5.325], [6.476, 0.719, 11.292], [0.176, 9.542, 5.657], [4.109, 5.662, 11.534], [9.549, 5.746, 5.577], [2.817, 3.065, 11.05], [2.372, 9.758, 12.015], [5.148, 8.707, 5.685], [6.307, 1.23, 8.119], [0.181, 9.492, 7.271], [1.115, 9.321, 11.106], [6.357, 0.956, 15.304], [9.403, 7.814, 9.075], [4.767, 6.283, 10.182], [8.836, 6.275, 9.084], [5.132, 10.328, 5.942], [9.774, 3.401, 11.12], [1.743, 5.409, 5.742], [5.978, 4.854, 8.184], [0.28, 5.348, 12.623], [0.517, 6.892, 7.549], [3.107, 2.064, 9.76], [6.862, 6.603, 15.141], [0.481, 6.482, 5.975], [0.49, 7.967, 5.189], [2.345, 2.781, 5.256], [3.814, 0.568, 5.396], [1.448, 6.787, 14.138], [1.334, 8.742, 9.537], [10.064, 5.376, 9.728], [2.765, 4.144, 6.112], [6.256, 7.944, 6.617], [8.299, 5.805, 11.968], [7.072, 7.841, 14.064], [8.501, 5.274, 7.853], [2.26, 2.274, 12.313], [6.557, 0.323, 5.279], [7.849, 10.387, 6.21], [1.42, 7.68, 15.561], [0.441, 7.904, 11.85], [1.267, 0.123, 5.084], [0.656, 2.757, 8.867], [5.297, 0.058, 7.567], [2.272, 2.344, 8.427], [1.971, 1.234, 7.298], [5.749, 4.013, 6.793], [7.004, 6.656, 5.998], [1.248, 6.664, 12.506], [10.12, 2.134, 23.48], [4.889, 6.806, 19.02], [7.507, 3.808, 20.145], [1.06, 5.675, 19.715], [9.306, 3.614, 16.326], [3.722, 3.882, 23.907], [2.28, 7.381, 22.385], [4.871, 5.631, 23.473], [9.0, 6.995, 17.678], [9.318, 9.705, 13.438], [7.454, 5.646, 18.106], [10.118, 5.633, 23.489], [6.12, 5.632, 21.888], [6.162, 0.381, 23.854], [0.736, 1.725, 19.744], [1.848, 3.834, 20.25], [8.97, 7.384, 23.916], [4.998, 4.027, 19.834], [8.974, 0.39, 23.915], [2.284, 0.384, 20.238], [8.971, 3.882, 23.91], [4.869, 9.128, 23.479], [1.133, 9.183, 19.661], [0.87, 9.126, 21.904], [2.721, 8.899, 18.347], [8.446, 3.794, 18.1], [9.89, 5.37, 18.666], [0.913, 3.884, 23.853], [7.53, 7.41, 20.3], [5.111, 1.102, 12.116], [10.007, 0.029, 20.081], [3.398, 9.13, 22.091], [4.566, 2.878, 14.453], [0.301, 6.949, 16.472], [4.292, 7.888, 17.509], [8.649, 2.134, 22.091], [0.914, 0.383, 23.853], [7.535, 7.383, 22.382], [7.249, 0.46, 20.152], [3.722, 7.381, 23.906], [10.121, 9.132, 23.491], [3.398, 3.844, 18.64], [8.648, 9.135, 22.104], [3.394, 5.632, 22.09], [8.351, 9.28, 19.747], [0.877, 2.132, 21.898], [4.533, 1.713, 18.571], [8.407, 6.535, 15.762], [0.868, 5.636, 21.902], [3.401, 2.13, 22.097], [6.163, 3.888, 23.854], [6.169, 2.212, 19.707], [3.723, 0.379, 23.91], [6.302, 5.75, 19.776], [2.079, 2.367, 18.177], [4.961, 9.742, 17.331], [9.854, 2.502, 18.62], [7.536, 0.384, 22.387], [1.909, 7.384, 20.314], [8.647, 5.634, 22.1], [6.162, 7.378, 23.849], [5.114, 2.068, 16.291], [7.533, 3.884, 22.382], [3.094, 0.37, 17.938], [4.869, 2.131, 23.486], [2.945, 7.409, 16.016], [6.123, 2.138, 21.903], [6.849, 2.562, 17.809], [0.912, 7.384, 23.863], [6.123, 9.127, 21.896], [2.284, 3.881, 22.381], [2.285, 0.38, 22.383], [9.094, 9.982, 16.05], [10.031, 8.042, 19.156], [3.574, 4.995, 15.038], [0.546, 2.192, 16.495], [2.643, 6.363, 11.779], [10.169, 5.06, 15.033], [6.414, 5.096, 14.849], [0.993, 9.169, 15.123], [7.8, 8.665, 17.937], [8.977, 3.732, 13.483], [9.703, 1.35, 12.458], [1.014, 0.234, 18.031], [3.373, 0.774, 13.305], [8.19, 8.197, 12.222], [4.37, 3.951, 16.896], [1.455, 3.96, 15.457], [6.946, 9.519, 15.971], [3.338, 1.027, 16.041], [0.201, 1.064, 14.543], [6.303, 3.538, 13.106]]}, "structure_after_r2SCAN": {"cell_angstrom": [10.5, 10.5, 29.0], "elements": "Si O O O O O O Si O Si O O Si O Si Si O O O O O O O Si O Si Si Si O Si O O Si O Si O O O Si Si O O O O O O Si Si O O O O O O Si Si O O O O O Si Si O O O O Si O Si O Si Hf O O Hf O O Hf Hf Hf O O Hf O O Hf O O O O O O Hf Hf O O Hf O O O O O O O O Hf O O Hf O O Hf Hf O O Hf O O O O O O Hf O Hf O O O Hf O O O Hf Hf Hf Hf O O O O O Hf Hf O O La Eu O Eu O O O O Eu O Eu Eu O O Eu O O La", "tags": "11101010101011101001100101010110001111101001011000011100110100110100000121111222111222112121221211121112111222122122121122212111121221212121222211111111111111111111", "positions_angstrom": [[10.507, 10.01, 14.77], [10.347, 10.173, 11.054], [2.765, 5.232, 18.171], [4.388, 4.452, 5.97], [1.818, 4.192, 10.476], [7.135, 4.186, 5.903], [4.926, 5.545, 12.967], [8.097, 5.47, 6.278], [7.715, 1.603, 11.951], [2.338, 1.19, 5.714], [6.362, 1.266, 9.712], [5.652, 2.505, 7.347], [5.851, 6.323, 8.954], [7.338, 6.597, 9.606], [0.349, 3.93, 9.863], [0.326, 8.301, 8.339], [6.999, 9.63, 11.312], [5.387, 7.601, 7.947], [7.51, 8.94, 6.881], [4.214, 3.948, 11.208], [6.12, 7.162, 16.116], [2.685, 3.723, 7.682], [7.8, 0.941, 7.471], [9.449, 4.58, 12.162], [9.202, 10.196, 5.325], [6.532, 0.666, 11.269], [0.176, 9.542, 5.657], [4.216, 5.588, 11.547], [9.549, 5.746, 5.577], [2.875, 3.054, 10.997], [2.373, 9.764, 11.956], [5.148, 8.707, 5.685], [6.307, 1.23, 8.119], [0.181, 9.492, 7.271], [1.149, 9.215, 11.09], [6.753, 0.919, 15.207], [9.427, 7.812, 9.11], [4.86, 6.268, 10.222], [8.864, 6.262, 9.09], [5.132, 10.328, 5.942], [9.848, 3.384, 11.05], [1.743, 5.409, 5.742], [5.978, 4.854, 8.184], [0.396, 5.266, 12.592], [0.517, 6.892, 7.549], [3.121, 2.013, 9.732], [7.179, 6.469, 15.072], [0.481, 6.482, 5.975], [0.49, 7.967, 5.189], [2.345, 2.781, 5.256], [3.814, 0.568, 5.396], [1.684, 6.616, 14.129], [1.376, 8.689, 9.516], [10.138, 5.374, 9.648], [2.765, 4.144, 6.112], [6.256, 7.944, 6.617], [8.428, 5.746, 11.854], [7.382, 7.71, 14.002], [8.501, 5.274, 7.853], [2.277, 2.311, 12.267], [6.557, 0.323, 5.279], [7.849, 10.387, 6.21], [1.711, 7.509, 15.551], [0.571, 7.798, 11.884], [1.267, 0.123, 5.084], [0.66, 2.727, 8.837], [5.297, 0.058, 7.567], [2.272, 2.344, 8.427], [1.971, 1.234, 7.298], [5.749, 4.013, 6.793], [7.004, 6.656, 5.998], [1.399, 6.554, 12.511], [10.521, 1.912, 23.379], [5.291, 6.67, 18.923], [7.879, 3.582, 20.082], [1.452, 5.456, 19.614], [9.59, 3.363, 16.3], [4.123, 3.661, 23.806], [2.68, 7.16, 22.284], [5.271, 5.409, 23.372], [9.323, 6.774, 17.682], [9.442, 9.636, 13.597], [7.8, 5.405, 18.037], [10.519, 5.411, 23.388], [6.521, 5.41, 21.787], [6.563, 0.159, 23.753], [1.088, 1.477, 19.698], [2.267, 3.645, 20.182], [9.371, 7.163, 23.814], [5.381, 3.828, 19.753], [9.374, 0.168, 23.814], [2.662, 0.164, 20.174], [9.372, 3.66, 23.809], [5.269, 8.907, 23.378], [1.514, 8.946, 19.593], [1.27, 8.905, 21.802], [3.139, 8.717, 18.328], [8.791, 3.563, 18.088], [10.254, 5.146, 18.608], [1.314, 3.663, 23.752], [7.933, 7.187, 20.172], [5.186, 1.056, 12.112], [10.389, -0.192, 20.03], [3.798, 8.908, 21.99], [4.773, 2.71, 14.468], [0.607, 6.792, 16.485], [4.695, 7.778, 17.421], [9.05, 1.913, 21.99], [1.314, 0.162, 23.752], [7.936, 7.162, 22.28], [7.635, 0.251, 20.068], [4.122, 7.16, 23.804], [10.521, 8.911, 23.389], [3.76, 3.586, 18.61], [9.049, 8.914, 22.003], [3.795, 5.41, 21.989], [8.745, 9.088, 19.672], [1.277, 1.91, 21.796], [4.881, 1.514, 18.544], [8.709, 6.425, 15.742], [1.269, 5.414, 21.8], [3.801, 1.909, 21.995], [6.563, 3.666, 23.752], [6.536, 1.996, 19.645], [4.123, 0.158, 23.808], [6.641, 5.553, 19.686], [2.431, 2.112, 18.159], [5.351, 9.627, 17.217], [10.211, 2.301, 18.617], [7.937, 0.163, 22.286], [2.299, 7.147, 20.218], [9.048, 5.413, 21.999], [6.562, 7.156, 23.748], [5.421, 1.859, 16.242], [7.934, 3.663, 22.28], [3.45, 0.177, 17.911], [5.269, 1.91, 23.385], [3.252, 7.301, 15.982], [6.523, 1.916, 21.802], [7.208, 2.329, 17.774], [1.313, 7.162, 23.762], [6.524, 8.906, 21.795], [2.685, 3.659, 22.28], [2.686, 0.159, 22.281], [9.644, 10.374, 16.072], [10.406, 7.828, 19.116], [3.81, 4.828, 15.135], [0.811, 1.875, 16.484], [2.755, 6.301, 11.722], [10.431, 4.86, 15.005], [6.739, 4.97, 14.731], [1.269, 8.986, 15.075], [8.279, 8.55, 17.808], [9.122, 3.627, 13.425], [9.888, 1.335, 12.401], [1.379, -0.023, 18.007], [3.355, 0.755, 13.374], [8.4, 8.199, 12.075], [4.763, 3.71, 16.889], [1.76, 3.748, 15.415], [7.481, 9.472, 15.811], [3.63, 0.825, 15.998], [0.809, 0.876, 14.282], [6.451, 3.381, 13.07]]}, "run_times": ["melt and quench of 2 cells with the learned potential PET-MAD, 64 runs (164 atoms): 1,841 to 7,386 s each on 4 vCPUs (AMD EPYC, Intel Xeon).", "r²SCAN relaxation in VASP, 128 runs (164 atoms): 1,684 to 7,032 s each on 16 vCPUs (AMD EPYC, Intel Xeon).", "HSE06 single point in VASP, 4 runs (164 atoms): 1,469 to 5,395 s each on 16 vCPUs (AMD EPYC, Intel Xeon)."]}